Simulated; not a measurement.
{"formula": "Sr2IrO4", "space_group": "I4_1/acd", "property": "dilute substitutional solute", "of": {"solute": "Co"}, "method": {"name": "r²SCAN supercell, relaxed in a fixed cell and corrected for its strain", "program": "dft", "known_error": "In pure non-magnetic metals, plain r²SCAN missed 22 measured heats of solution by 0.13 eV on average and up to 0.5, 32 changes of volume by 0.6 Å³ and up to 3.8, with transition metals' the worst, and 18 bindings with a vacancy by 0.07 eV and up to 0.2, and all three heats at saturation were 0.3 to 0.7 eV too high; no compound was checked; no magnet was checked in this functional."}, "notes": ["One atom of Co took the place of one of Ir or Sr or O in a ferromagnetic supercell of 112 atoms that repeats every 10.9 Å, and the atoms were relaxed in the fixed cell. Each of four unlike sites was calculated.", "An element's sites are numbered in the order in which the structure lists them.", "The values leave out spin–orbit coupling.", "The remaining notes are on the crystal's structure and ground state.", "Without a U, r²SCAN can turn an insulating oxide or halide with moments into a metal.", "The magnetic orders were compared without spin–orbit coupling, which is strong on Ir, and can change which is lowest.", "r²SCAN can give a metal moments that are too large, or that the real one lacks, and can choose the wrong order."], "caution": "Some of these results are doubtful; see the notes after them.", "values": {"replaces": "Ir", "heat_of_solution_from_its_element_eV": -1.11, "chemical_potential_of_the_replaced_atom_for_that_heat_from_its_element_eV": -0.06, "heat_of_solution_at_saturation_eV": 0.09, "change_of_volume_Å3_per_solute_atom": -6.4}, "structure": {"origin_choice": 2, "cell": {"a": 5.475, "c": 25.923}, "sites": [["Sr", "16d", 0, 0.25, 0.0504], ["Ir", "8a", 0, 0.25, 0.375], ["O", "16d", 0, 0.25, 0.2952], ["O", "16f", 0.1963, 0.4463, 0.125]], "relaxed_in": "r²SCAN", "starting_structure": "a measured one from the Crystallography Open Database"}, "ground_state": {"method": "r²SCAN", "program": "dft", "energy_above_hull_meV_per_atom": 7, "magnetic_order": "ferromagnetic", "kind_of_order_is_decided_in_this_method": false}, "notes_on_the_results": {"notes": ["Its heat of solution on Ir is −1.11 eV, counted from ferromagnetic fcc Co (space group Fm-3m, lower in r²SCAN than its usual form), so dissolving it gives off heat. That is for the growth of the host that favours the solute most, with a chemical potential, counted from the element at 0 K, of −0.06 eV for Ir, in equilibrium with solid Sr₇Ir₄O₁₅ (structure by analogy), solid Sr₄IrO₆ from the Materials Project and solid Sr₃IrO₆ (structure by analogy). The heat would be 1.12 eV on Sr, 4.67 eV on O2 and 5.94 eV on O1, in the growth that favours each. So those differences needn't be site preferences. The Co prefers the site of Ir to that of Sr by 2.22 eV where the host is grown poorest in Ir or Sr, and the site of Ir to that of Sr by 2.19 eV where it is poorest in O. At saturation the heat on Ir is 0.09 eV, with chemical potentials, counted from the elements at 0 K, of −1.19 eV for Co and −0.06 eV for Ir, in equilibrium with solid Sr₇Ir₄O₁₅ (structure by analogy), solid Sr₄IrO₆ from the Materials Project, solid SrCo₂O₄ (structure by analogy) and solid Sr₃IrO₆ (structure by analogy). That heat depends on how stable solid Sr₇Ir₄O₁₅, solid SrCo₂O₄ and solid Sr₃IrO₆ really are, for which only a predicted structure was used. The higher the heat at saturation, the less dissolves. r²SCAN puts the magnetic metal Co too low in energy beside many of its compounds, so a heat that is counted from it may be some tenths of an eV too high, above all where the solute loses its moment.", "With the Co on Ir, relaxing moves the nearest atoms: 6 O by 0.04 Å inwards. The Co stays on the site, and as nearest neighbours has 6 O at 1.94 to 2.02 Å. By the cell's stress and the host's bulk modulus, each atom of Co would shrink the crystal by 6.4 Å³, or 46% of a mean atom's volume. The Co has next to no moment. It changes the crystal's net moment by +0.32 μB.", "On Sr the Co would change the volume by −3.3 Å³, ends 0.96 Å off the site, has a moment of 2.51 μB along the host's, and has 5 O at 2.03 to 2.16 Å. On O2 it would change the volume by +11.9 Å³, ends 0.66 Å off the site, has a moment of 1.73 μB along the host's, and has 1 O at 2.01 Å and 2 Ir at 2.19 Å. On O1 it would change the volume by +11.7 Å³, has a moment of 1.73 μB against the host's, and has 1 Ir at 2.28 Å and 1 Sr at 2.63 Å.", "No site between the atoms was calculated. Each cell was relaxed again after the Co had been pushed 0.3 Å off its place, so that no symmetry could hold it. That lowered the cell's energy by 0.13 eV for the lone Co on Sr, and the results above are for that form. A lower form may still have been missed. Zero-point motion and the entropy of vibrations are left out.", "The remaining notes are on the crystal's structure and ground state.", "The magnetic order is undecided, since the lowest states are too close to rank with confidence.", "The Ir ions lie on a symmetry axis and, by a rough count from the net moment, may have their d level partly filled. Uniform strains that split it led to no clearly lower state, but no run started from a Jahn–Teller distortion that alternates from ion to ion. So r²SCAN could have missed a gap that needs such a distortion, or an order of the orbitals or charges.", "The ground state's Fermi level lies about 0.7 eV below a gap of about 0.8 eV, with 4 holes between them for every 28 atoms.", "Spin–orbit coupling takes the ground state's largest spin moment from 0.46 to 0.09 μB."]}, "run_times": {"this_property": ["Choice of a supercell, 2 runs: 1 to 2 s each on 16 vCPUs (AMD EPYC).", "r²SCAN single point (28 atoms, 384 k-points, spin-polarised): 78 s on 16 vCPUs (AMD EPYC).", "r²SCAN single point, 12 runs (spin-polarised): from 63 s (28 atoms, 384 k-points) to 6.7 min (112 atoms, 12 k-points) on 16 vCPUs (AMD EPYC), summing to 39 min.", "r²SCAN single point, 5 runs (112 atoms, 96 k-points, spin-polarised): 11 to 22 min each on 32 vCPUs, summing to 75 min.", "r²SCAN relaxation in a fixed cell, 13 runs (112 atoms, 12 k-points, spin-polarised): from 3.5 min (6 steps) to 12 min (9 steps) on 16 vCPUs (AMD EPYC), summing to 97 min.", "Together these used 77 vCPU-hours.", "Its runs, timed or not, include those on the perfect crystal, but not any shared ones behind its elements' energies and its competing phases."]}}